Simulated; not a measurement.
{"formula": "Sc4CoCu2Zn", "space_group": "R-3m", "property": "orbital make-up of the electronic states", "method": {"name": "r²SCAN, with Löwdin's projections of the states", "program": "our DFT code", "known_error": "In our tests on 61 crystals, our DFT code and VASP agreed within 0.05 eV on a centre and 1 point on a share nine times in ten, but another choice of orbitals often changes a share by 10 to 60% of itself, and typically moves a centre by 0.1 eV, or by 0.3 for an early metal's d and 0.7 for a metal's p."}, "notes": ["Our DFT code projects the states on free atoms' orbitals, made orthogonal by Löwdin's method, and our own script averages over energy, so counts and shares are approximate.", "A shell's centre is the mean energy of the middle 80% of its filled states, over all its element's atoms, and its marks are the means around their 10% and 90% points. Its count includes its share of the bonds, so a formally empty shell has one too.", "In our tests against measurement (in arXiv:1505.05245 and arXiv:2007.11150), r²SCAN put the d states of Zn and Cd 1.6 to 3.2 eV too high.", "Energies are from the Fermi level, and states are counted down to −12 eV, or −17 for Sc 3d and Zn 3d. A shell may have gaps between its marks, so its centre is a mean and needn't be a level. Weight in a distant band can pull a mark far out, and the centre too.", "Densities of states are of both spins, and are converged to about 5%, except beside narrow peaks and in dips. Those at the Fermi level are averaged over about 0.1 eV, so beside a steep edge they take in its tail.", "The rest of the states lies in shells that aren't named, such as most elements' outer s, or in no orbital, as between the atoms. Most metals' empty p shells aren't projected on, so their neighbours' counts and shares take in part of that weight.", "The d shell of Sc is wide enough to take in part of the neighbours' states, so its weight in the filled states and at the Fermi level can be too high.", "The remaining notes are on the crystal's structure and ground state.", "r²SCAN puts the magnetic metals Cr, Fe and Co too low in energy beside many of their compounds, so one that has been made can seem unstable, most of all where that element is among its competing phases.", "r²SCAN can give a metal moments that are too large, or that the real one lacks, and can choose the wrong order."], "structure": {"cell": {"a": 4.578, "c": 22.496}, "sites": [["Sc", "6c", 0, 0, 0.1204], ["Sc", "6c", 0, 0, 0.3711], ["Co", "3a", 0, 0, 0], ["Cu", "6c", 0, 0, 0.2492], ["Zn", "3b", 0, 0, 0.5]], "relaxed_in": "r²SCAN", "starting_structure": "a calculated one from the Alexandria database"}, "values": {"filled_shells": {"Sc 3d": {"electrons_per_atom": 2.0, "centre_eV": -1.76, "lower_mark_eV": -4.0, "upper_mark_eV": -0.3}, "Co 3d": {"electrons_per_atom": 7.9, "centre_eV": -1.89, "lower_mark_eV": -3.0, "upper_mark_eV": -1.0}, "Cu 3d": {"electrons_per_atom": 9.7, "centre_eV": -3.31, "lower_mark_eV": -3.6, "upper_mark_eV": -2.7}, "Zn 3d": {"electrons_per_atom": 9.9, "centre_eV": -7.29, "lower_mark_eV": -7.3, "upper_mark_eV": -7.2}}, "states_at_the_fermi_level_per_eV_per_atom": 0.63, "mean_states_per_eV_per_atom_in_ranges_from_the_fermi_level": {"−1.5 to 0 eV": 0.81, "−0.3 to 0 eV": 0.64, "0 to 0.3 eV": 0.62, "0 to 1.5 eV": 0.69}, "shares_at_the_fermi_level_percent": {"Sc 3d": 59, "Co 3d": 7, "Cu 3d": 6, "the rest": 28}, "states_at_the_fermi_level_per_eV_per_atom_of_its_element": {"Sc 3d": 0.75, "Co 3d": 0.34, "Cu 3d": 0.16, "Zn 3d": 0.013}}, "ground_state": {"method": "r²SCAN", "program": "our DFT code", "energy_above_hull_meV_per_atom": 26, "magnetic_order": "ferromagnetic"}, "notes_on_the_results": {"notes": ["Within 1.5 eV of the Fermi level the density of states, per eV and atom and averaged over about 0.1 eV, is highest (1.27) at −1.35 eV. It stays above half of that from −1.68 to −0.18 eV, which reaches beyond those 1.5 eV. Within 1.5 eV of the Fermi level it is lowest (0.41) at +1.30 eV."]}, "run_times": {"this_property": ["Our DFT code, r²SCAN single point with density of states (8 atoms, 9×9×9 k-mesh, 17×17×17 k-mesh for the density of states, spin-polarised): 60 s on 16 vCPUs (AMD EPYC)."]}}